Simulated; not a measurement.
{"formula": "BeO", "space_group": "P6_3/m", "property": "phonon spectrum", "method": {"name": "harmonic phonons by finite displacements in r²SCAN", "program": "The DFT code for the forces and phonopy 4.13 for the interpolation, with our own scripts for the force constants and sums", "known_error": "In our tests of r²SCAN on insulators without moments, the highest optical frequency at Γ, without any longitudinal shift, was typically 1.3% from the measured one (91 crystals) and the entropy at 298 K 1.2% (62), with nine in ten within about 6 and 4%, but one soft polar mode was 30% too low."}, "notes": ["The force constants are from frozen waves at 6 distinct wavevectors, on a superlattice that is at least 10 Å across.", "The LO–TO splitting is from Born charges and ε∞ found by perturbation theory with r²SCAN.", "The optical frequencies at Γ are without the shift of the longitudinal modes.", "The sums over the modes are given whether or not the crystal survives to each temperature, and leave out anharmonicity and thermal expansion.", "An instability between the calculated wavevectors could be missed, as could a weak one to a uniform strain.", "The Debye temperature is that of a Debye spectrum with the same mean frequency, and can lie far from the usual one, which rests on the sound waves.", "The dispersion's lines are in the reciprocal axes of the conventional cell, and run from Γ up to the wave that doubles the primitive cell. A point with * is interpolated, which is least sure for the lowest branches, and can make a real mode imaginary. At ζ = 0 the longitudinal modes have their shift for that direction.", "The remaining notes are on the crystal's structure and ground state.", "The gap in r²SCAN is typically 20 to 30% too narrow, by our tests."], "caution": "The crystal's structure or ground state is in some doubt; see the notes after the results.", "values": {"has_imaginary_modes": false, "highest_frequency_cm-1": 1130, "optical_frequencies_at_gamma_cm-1": [246, 291, 291, 359, 359, 420, 420, 429, 444, 461, 461, 467, 481, 481, 513, 701, 701, 706, 723, 723, 736, 736, 744, 747, 762, 762, 765, 893, 938, 938, 970, 1067, 1067], "highest_longitudinal_frequency_at_gamma_cm-1": 1130, "frequencies_at_zone_boundary_cm-1": {"M": [122, 166, 196, 212, 259, 269, 271, 331, 389, 433, 434, 451, 466, 473, 482, 487, 517, 523, 635, 654, 702, 731, 742, 752, 756, 761, 765, 766, 788, 873, 899, 936, 943, 1050, 1099, 1116], "L": [301, 301, 343, 343, 398, 398, 432, 432, 463, 463, 498, 498, 502, 502, 510, 510, 584, 584, 630, 630, 698, 698, 716, 716, 802, 802, 814, 814, 852, 852, 923, 923, 969, 969, 980, 980], "A": [342, 342, 342, 342, 418, 418, 426, 426, 426, 426, 498, 498, 498, 498, 517, 517, 562, 562, 626, 626, 711, 711, 711, 711, 811, 811, 811, 811, 859, 859, 938, 938, 962, 962, 962, 962]}, "dispersion_cm-1": {"(ζ, 0, 0)": {"ζ = 0": [0, 0, 0, 246, 291, 291, 359, 359, 420, 420, 429, 444, 461, 466, 467, 481, 481, 513, 701, 701, 706, 723, 736, 736, 744, 747, 762, 762, 765, 854, 893, 938, 970, 1066, 1066, 1130], "ζ = 1/4*": [92, 96, 159, 199, 262, 280, 338, 356, 400, 428, 432, 438, 452, 463, 486, 490, 503, 521, 659, 679, 704, 733, 735, 739, 750, 759, 762, 766, 784, 867, 886, 946, 949, 1058, 1085, 1124], "ζ = 1/2": [122, 166, 196, 212, 259, 269, 271, 331, 389, 433, 434, 451, 466, 473, 482, 487, 517, 523, 635, 654, 702, 731, 742, 752, 756, 761, 765, 766, 788, 873, 899, 936, 943, 1050, 1099, 1116]}, "(ζ, ζ, 0)": {"ζ = 0": [0, 0, 0, 246, 291, 291, 359, 359, 420, 420, 429, 444, 461, 466, 467, 481, 481, 513, 701, 701, 706, 723, 736, 736, 744, 747, 762, 762, 765, 854, 893, 938, 970, 1066, 1066, 1130], "ζ = 1/3*": [154, 154, 197, 197, 237, 255, 303, 382, 392, 392, 445, 459, 459, 471, 471, 475, 527, 527, 635, 635, 730, 747, 747, 750, 750, 754, 759, 759, 766, 885, 909, 942, 942, 1042, 1106, 1106], "ζ = 1/2": [122, 166, 196, 212, 259, 269, 271, 331, 389, 433, 434, 451, 466, 473, 482, 487, 517, 523, 635, 654, 702, 731, 742, 752, 756, 761, 765, 766, 788, 873, 899, 936, 943, 1050, 1099, 1116]}, "(0, 0, ζ)": {"ζ = 0": [0, 0, 0, 246, 291, 291, 359, 359, 420, 420, 429, 444, 461, 461, 467, 481, 481, 513, 701, 701, 706, 723, 723, 736, 736, 744, 747, 762, 762, 893, 938, 938, 970, 1066, 1066, 1120], "ζ = 1/4": [205, 205, 325, 325, 332, 342, 400, 400, 434, 443, 443, 444, 485, 492, 492, 567, 567, 620, 620, 628, 655, 674, 674, 686, 774, 774, 818, 835, 835, 879, 884, 934, 934, 1029, 1029, 1076], "ζ = 1/2": [342, 342, 342, 342, 418, 418, 426, 426, 426, 426, 498, 498, 498, 498, 517, 517, 562, 562, 626, 626, 711, 711, 711, 711, 811, 811, 811, 811, 859, 859, 938, 938, 962, 962, 962, 962]}}, "density_of_states": {"bin_width_cm-1": 100, "percent_of_modes": [0, 2, 6, 11, 19, 11, 11, 13, 11, 8, 6, 1]}, "mean_frequency_cm-1": 617, "mean_frequency_by_element_cm-1": {"Be": 685, "O": 548}, "debye_temperature_of_the_mean_frequency_K": 1183, "widest_gap_cm-1": 0, "zero_point_energy_meV_per_atom": 114.7, "vibrational_free_energy_meV_per_atom": {"50 K": 115, "100 K": 114, "200 K": 112, "298 K": 107, "600 K": 62, "1000 K": -45}, "vibrational_entropy_J_per_K_mol_atoms": {"50 K": 0.1, "100 K": 0.7, "200 K": 3.7, "298 K": 7.9, "600 K": 19.9, "1000 K": 31.1}, "isochoric_heat_capacity_J_per_K_mol_atoms": {"50 K": 0.3, "100 K": 1.9, "200 K": 7.8, "298 K": 13.0, "600 K": 20.5, "1000 K": 23.2}, "isochoric_specific_heat_at_298_K_J_per_g_K": 1.04, "mean_on_site_force_constant_N_per_m": {"Be": 280, "O": 330}, "rms_displacement_along_one_axis_at_298_K_Å": {"Be": 0.069, "O": 0.062}, "rms_displacement_along_one_axis_at_0_K_Å": {"Be": 0.057, "O": 0.049}, "rms_displacement_by_axis_at_298_K_Å": {"Be": {"c": 0.065, "perpendicular to c": 0.07}, "O": {"c": 0.058, "perpendicular to c": 0.064}}}, "measured": ["Measured on BeO (P63mc): Debye temperature 1180 K (calorimetric).", "Measured on BeO (P63mc): Debye temperature 1173 K.", "Measured on BeO (P63mc): heat capacity 25.6 J/(mol K) (298.15 K, evaluated compilation).", "Measured on BeO (P63mc): heat capacity 24.92 J/(mol K).", "Measured on BeO (P63mc): heat capacity 25.52 J/(mol K) (298 K).", "Measured on BeO (bromellite, P63mc): highest zone-centre phonon 1097 cm⁻¹ (Raman).", "Measured on BeO (P63mc): standard entropy 14 J/(mol K) (298 K).", "Measured on BeO (P63mc): standard entropy 14.14 J/(mol K) (298.15 K).", "Measured on BeO (wurtzite, P63mc): zone-centre LO phonon 1085 cm⁻¹ (single crystal, A1).", "Measured on BeO (wurtzite (bromellite), P63mc): zone-centre LO phonon 1095 cm⁻¹ (A1)."], "structure": {"cell": {"a": 6.389, "c": 2.746}, "sites": [["Be", "6h", 0.0667, 0.4051, 0.25], ["O", "6h", 0.0907, 0.6866, 0.25]], "relaxed_in": "r²SCAN", "starting_structure": "a calculated one from the Alexandria database"}, "ground_state": {"method": "r²SCAN", "program": "dft", "energy_above_hull_meV_per_atom": 72, "magnetic_order": "none"}, "notes_on_the_results": {"notes": ["The zone's boundary is listed only where a wave doubles the cell. The softest mode there has 68% of its kinetic energy on O and 32% on Be, and moves the atoms mostly perpendicular to c. O moves furthest.", "The spectrum has no gap wider than 6 cm⁻¹.", "The remaining notes are on the crystal's structure and ground state.", "The crystal lies 72 meV per atom above another structure of this formula, a measured one (COD 9008861) in space group P6_3mc."]}, "run_times": {"this_property": ["r²SCAN single point, 11 runs (12 atoms, 144 k-points): 7 to 12 s each on 4 vCPUs (AMD EPYC), summing to 1.9 min.", "r²SCAN single point, 36 runs: from 5 s (24 atoms, 72 k-points) to 12 s (48 atoms, 36 k-points) on 16 vCPUs (AMD EPYC), summing to 4.7 min.", "r²SCAN DFPT permittivity and Born charges with their ground state (12 atoms, 144 k-points, further k-points of its own for the field's response): 7 s on 16 vCPUs (AMD EPYC).", "phonopy, phonon spectrum and thermal properties from given force constants (12 atoms): 10 s on 4 vCPUs (Intel Xeon).", "phonopy, phonon density of states from given force constants (12 atoms): 5 s on 4 vCPUs (Intel Xeon).", "phonopy, phonon dispersion from given force constants (12 atoms): 2 s on 4 vCPUs (Intel Xeon).", "Together these used 85 vCPU-minutes."]}}